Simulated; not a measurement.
{"formula": "Ni5Ge3", "space_group": "C2/c", "property": "lattice thermal conductivity", "of": {"temperature_K": 300}, "method": {"name": "the phonons' Boltzmann equation with three-phonon, four-phonon and isotope scattering but none by electrons, and wave-like tunnelling between branches, on forces from r²SCAN", "program": "The DFT code, phono3py 4.13 and FourPhonon 1.3, with our own scripts for the force constants", "known_error": "In our test on six metals, against the lattice's part in published calculations that have the electrons' scattering, three came within 15% and three were about 2 to 4 times too high, and four carbides and nitrides that we checked for their high values were 4 to 9 times too high."}, "notes": ["The conductivity is a mean over directions, for the perfect lattice as it is at 0 K, whether or not that survives to this temperature.", "The force constants were fitted to the forces in 86 randomly displaced supercells, without the long-range forces of Born charges, which need a gap.", "In r²SCAN the crystal has no gap, or one of under 0.1 eV. Heat that electrons carry, which is most of a good metal's, is left out, and so is their scattering of phonons. In our test, InAs, InSb and black phosphorus, whose calculated gaps are under 0.1 eV, came within 13% of their measured conductivities. Cu, TiC and θ-TaN came within 15% of the lattice's part in published calculations that have that scattering, but W was 4 times as high. Al was about 2 to 3.5 times as high as published even without it. TiN, HfN, TaC and NbC, which were checked for their high values, were 4 to 9 times as high as published lattice parts.", "The strongest bonds set the cubic forces' share, which says little of a loosely held atom.", "The carriers' medians are weighted by the heat that each mode carries, and that of the free path needn't be the product of the other two. These medians follow whichever modes still carry the heat, so more scattering can raise them.", "Branches are counted from the lowest at each wavevector.", "The phonons' mesh has 490 wavevectors, and a listed mode's share of the heat is that of all its equivalent wavevectors together. The modes nearest Γ also stand for the longer waves that the mesh misses, so their shares, and those of the lowest frequencies, depend on the mesh. The four-phonon rates are sampled at random, so the lifetime and share of a mode that is scattered mostly that way can be far off.", "Tunnelling between branches is in the conductivity, and is left out of the shares of the heat and of the medians.", "The grains' walls are taken to scatter every phonon. The values by axis within one grain have the bulk crystal's tunnelling.", "An element's sites are numbered in the order in which the structure lists them.", "The heat capacity and the diffusivity too are the vibrations' alone.", "The supercells' electrons are smeared by 0.2 eV, which weakens any anomaly that comes from the Fermi surface.", "Wavevectors q are in the reciprocal axes of the conventional cell."], "caution": "Some of these results are doubtful; see the notes after them.", "values": {"conductivity_W_per_m_K": 1.5, "conductivity_by_axis_W_per_m_K": {"a": 1.5, "b": 1.5, "c": 1.4}, "principal_conductivities_W_per_m_K": [1.4, 1.5, 1.5], "isotopically_pure_conductivity_W_per_m_K": 1.5, "conductivity_in_100_nm_grains_W_per_m_K": 1.4, "conductivity_by_axis_within_one_100_nm_grain_W_per_m_K": {"a": 1.3, "b": 1.4, "c": 1.2}, "frequency_below_which_heat_is_carried_in_100_nm_grains_cm-1": {"50%": 69, "90%": 202}, "percent_of_heat_by_the_lowest_three_branches_in_100_nm_grains": 38, "lattice_thermal_diffusivity_mm2_per_s": 0.46, "isochoric_heat_capacity_MJ_per_m3_K": 3.19, "heat_carriers": {"median_free_path_nm": 3.5, "median_speed_km_per_s": 2.2, "median_lifetime_ps": 1.6, "percent_of_heat_capacity_that_carries_half_the_heat": 1.1}, "frequency_below_which_heat_is_carried_cm-1": {"50%": 63, "90%": 193}, "percent_of_heat_by_frequency_cm-1": {"0 to 25": 12, "25 to 50": 28, "50 to 75": 18, "75 to 100": 17, "100 to 125": 5, "125 to 150": 4, "150 to 175": 4, "175 to 200": 3, "200 to 225": 3, "225 to 250": 2, "over 250": 4}, "percent_of_heat_by_branch": {"1": 13, "2": 21, "3": 6, "4": 9, "5": 11, "6": 4, "7 to 48": 36}, "modes_that_carry_the_most_heat": [{"branch": 5, "at": "q = (1/5, 0, −1/7)", "equivalent_wavevectors": 2, "frequency_cm-1": 44, "speed_km_per_s": 5.2, "lifetime_ps": 9.9, "percent_of_heat": 4.9}, {"branch": 2, "at": "q = (1/5, 0, −1/7)", "equivalent_wavevectors": 2, "frequency_cm-1": 23, "speed_km_per_s": 2.9, "lifetime_ps": 17, "percent_of_heat": 2.7}, {"branch": 2, "at": "q = (0, 0, 1/7)", "equivalent_wavevectors": 2, "frequency_cm-1": 24, "speed_km_per_s": 2.8, "lifetime_ps": 18, "percent_of_heat": 2.6}, {"branch": 5, "at": "q = (0, 0, 1/7)", "equivalent_wavevectors": 2, "frequency_cm-1": 48, "speed_km_per_s": 5.2, "lifetime_ps": 5.1, "percent_of_heat": 2.5}, {"branch": 2, "at": "q = (1/5, 0, 0)", "equivalent_wavevectors": 2, "frequency_cm-1": 22, "speed_km_per_s": 3.0, "lifetime_ps": 17, "percent_of_heat": 2.4}, {"branch": 7, "at": "q = (2/5, 1/7, −1/7)", "equivalent_wavevectors": 4, "frequency_cm-1": 76, "speed_km_per_s": 4.7, "lifetime_ps": 3.5, "percent_of_heat": 1.9}, {"branch": 2, "at": "q = (1/5, 1/7, −1/7)", "equivalent_wavevectors": 4, "frequency_cm-1": 33, "speed_km_per_s": 2.9, "lifetime_ps": 6.6, "percent_of_heat": 1.7}, {"branch": 4, "at": "q = (1/5, 0, 0)", "equivalent_wavevectors": 2, "frequency_cm-1": 39, "speed_km_per_s": 5.2, "lifetime_ps": 3.6, "percent_of_heat": 1.6}], "heat_capacity_weighted_anharmonic_linewidth_percent_of_frequency": 5.6, "cubic_forces_at_classical_thermal_displacements_percent_of_harmonic": 20, "four_phonon_percent_of_heat_carrying_phonons_scattering": 18, "tunnelling_percent_of_conductivity": 37}, "structure": {"cell": {"a": 10.726, "b": 6.675, "c": 6.307, "beta": 120.93}, "sites": [["Ni", "4c", 0.25, 0.25, 0], ["Ni", "8f", 0.0729, 0.2437, 0.1455], ["Ni", "8f", 0.174, 0.4136, 0.5859], ["Ge", "4e", 0, 0.6033, 0.25], ["Ge", "8f", 0.1509, 0.0663, 0.5488]], "relaxed_in": "r²SCAN", "starting_structure": "a calculated one from the Materials Project"}, "ground_state": {"method": "r²SCAN", "program": "dft", "energy_above_hull_meV_per_atom": 0, "magnetic_order": "none"}, "notes_on_the_results": {"notes": ["The direction of the lowest principal value lies 8° from c.", "The conductivity would be 20% higher without four-phonon scattering, and unchanged in the relaxation-time approximation.", "Our own correction for the longest sound waves, which phono3py's mesh samples poorly, gives 8% of the conductivity.", "Tunnelling isn't calculated again for the mean values without four-phonon scattering, with one isotope of each element and in grains, but is held at 0.53 W/(m K).", "By the fitted force constants, the lowest optical mode at Γ is 32 cm⁻¹, with 71% of its kinetic energy on Ni (49% on Ni1 and 19% on Ni3) and 29% on Ge (23% on Ge2); and the lowest mode of the waves that double the cell, at q = (1, 0, 1/2), is 54 cm⁻¹, with 66% of its kinetic energy on Ni (31% on Ni3 and 18% on Ni1) and 34% on Ge (32% on Ge2). Under 40 cm⁻¹ the fit can be off by tens of cm⁻¹, and can hide a weak instability.", "At 300 K its phonons are strongly damped. Heat then also shifts their frequencies, which is left out, and can change the value by a third or more.", "A separate calculation of its harmonic spectrum, by frozen waves, found no imaginary mode at its own wavevectors.", "The remaining notes are on the crystal's structure and ground state.", "The crystal's relaxation began in space group C2 with 16 atoms in the primitive cell, and ended within 0.03 Å of the higher symmetry of space group C2/c."]}, "run_times": {"this_property": ["Drawing of randomly displaced supercells: 2 s on 4 vCPUs (Intel Xeon).", "r²SCAN single point, 90 runs: from 35 s (48 atoms, 32 k-points) to 2.8 min (80 atoms, 32 k-points) on 16 vCPUs (AMD EPYC), summing to 2.0 h.", "phono3py and FourPhonon, phonon Boltzmann transport with three-phonon scattering and randomly sampled four-phonon processes, after a fit of force constants to given forces (16 atoms, 490 three-phonon q-points): 6.6 min on 16 vCPUs (AMD EPYC).", "Together these used 33 vCPU-hours."]}}